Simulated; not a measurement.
{"formula": "Sr2HgBiP", "space_group": "P2_1/m", "property": "plasma frequency and Fermi velocity", "method": {"name": "r²SCAN+rVV10", "program": "The DFT code and BoltzTraP2 26.3.1", "known_error": "In our tests on 28 metals, its plasma frequencies missed the measured ones by 13% in the median and were mostly too high, most of all in the magnets Fe and FeSn, at 1.7 and 2.6 times the measured."}, "caution": "Some of these results are doubtful; see the notes after them.", "structure": {"cell": {"a": 7.881, "b": 4.576, "c": 9.318, "beta": 106.24}, "sites": [["Sr", "2e", 0.1892, 0.25, 0.3948], ["Sr", "2e", 0.2196, 0.25, 0.9758], ["Hg", "2e", 0.5156, 0.25, 0.7376], ["Bi", "2e", 0.7154, 0.25, 0.3005], ["P", "2e", 0.8398, 0.25, 0.8223]], "relaxed_in": "r²SCAN+rVV10", "starting_structure": "a calculated one from the Alexandria database"}, "values": {"plasma_frequency_eV": null, "rms_fermi_velocity_1e5_m_per_s": null, "resistivity_times_mean_free_path_1e-16_ohm_m2": null}, "ground_state": {"method": "r²SCAN+rVV10", "program": "dft", "energy_above_hull_meV_per_atom": 16, "magnetic_order": "none"}, "notes_on_the_results": {"notes": ["The sums over the Fermi surface are at 300 K, without spin–orbit coupling. The plasma frequency is Drude's, unscreened. All electrons are taken to have one mean free path λ, which isn't calculated. Correlations that make electrons heavier are left out. The figures below failed a check, so they are only a guide, and aren't given as values.", "The plasma frequency is 0.23 eV along b, 0.06 at 3° from the normal to the bc plane and 0.04 at 3° from c, with a root mean square of 0.14. The root-mean-square velocity is 5.27 × 10⁵ m/s. On their own k-mesh, these sums have 0.001 states per eV and atom at the Fermi level.", "The resistivity times λ is 6600 × 10⁻¹⁶ Ω m² along b, 37000 at 3° from the normal to the bc plane and 66000 at 3° from c, with a harmonic mean of 16000. A product of over 999 isn't given as a value, since it is only rough, and the k-mesh's noise can make it far too low.", "With under 0.02 states per eV and atom at the Fermi level the sums are unsure, since the k-meshes may miss or misjudge such small pockets of carriers. The valence and conduction bands overlap by next to nothing, if at all, so the number of carriers depends strongly on the temperature.", "A plasma frequency under 0.2 eV may be mostly the k-mesh's noise.", "These figures fail our check of the slopes at some points, where the interpolated ones are about 8% too shallow.", "The remaining notes are on the crystal's structure and ground state.", "The ground state's bands, in r²SCAN+rVV10, touch or overlap only slightly, and that functional can close a real gap."]}, "run_times": {"this_property": ["r²SCAN+rVV10 single point with band energies, 16 runs (10 atoms, 140 k-points): from 9 s (bands at 320 k-points) to 86 s (bands at 1,876 k-points) on 16 vCPUs, summing to 10 min.", "BoltzTraP2, band interpolation and Boltzmann transport, 4 runs (10 atoms, 3 bands): from 2 s (72 irreducible k-points) to 9 s (1,344 irreducible k-points) on 4 vCPUs (AMD EPYC), summing to 16 s.", "BoltzTraP2, band interpolation and Boltzmann transport, 2 runs (10 atoms, 3 bands): 31 s (3,751 irreducible k-points) and 5.5 min (10,686 irreducible k-points) on 32 vCPUs (AMD EPYC).", "Together these used 6.0 vCPU-hours."]}}